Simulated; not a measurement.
{"formula": "K3Ca2RuO6", "space_group": "C2/m", "property": "refractive index and optical absorption", "method": {"name": "r²SCAN by independent particles, moved to HSE06's gap, without excitons, local fields, phonons or spin–orbit coupling", "program": "dft", "known_error": "We have no test on magnets, and in our tests on 54 other crystals with direct gaps over 1.2 eV, it missed the refractive index measured below the gap by 3% on average."}, "notes": ["In a magnet one shift for all transitions is crude, and those within an ion's own shell, which colour many such crystals, are missing.", "The onsets share the error of HSE06's gap. In our one test on a magnet of a 4d or 5d metal HSE06's gap was about 2 eV wider than the measured one, and in 44 magnetic insulators of 3d metals it missed by 0.7 eV on average.", "The remaining notes are on the crystal's structure and ground state.", "r²SCAN can choose the wrong magnetic order, or give one to a crystal that really has none."], "caution": "The crystal's structure or ground state is in some doubt; see the notes after the results.", "structure": {"cell": {"a": 5.783, "b": 10.006, "c": 6.364, "beta": 107.72}, "sites": [["K", "2a", 0, 0, 0], ["K", "4g", 0, 0.3317, 0], ["Ca", "4h", 0, 0.1666, 0.5], ["Ru", "2d", 0, 0.5, 0.5], ["O", "4i", 0.274, 0, 0.6848], ["O", "8j", 0.2059, 0.3558, 0.6843]], "relaxed_in": "r²SCAN", "starting_structure": "a calculated one from the Alexandria database"}, "values": {"refractive_index_at_long_wavelengths": 1.98, "electronic_permittivity": 3.92, "refractive_index_at_589_nm": 2.06, "refractive_index_at_589_nm_by_polarisation": {"perpendicular to the ab plane": 2.01, "along a": 2.08, "along b": 2.09}, "birefringence_at_long_wavelengths": 0.064, "birefringence_at_589_nm": 0.079, "abbe_number": 14, "onset_of_direct_absorption_at_1_per_μm_eV": 3.18, "onset_above_band_gap_eV": 0.09, "onset_of_direct_absorption_at_10_per_μm_eV": 3.26, "direct_absorption_at_589_nm_per_μm": 0, "efficiency_of_an_ideal_solar_cell_0.5_μm_thick_by_direct_absorption_percent": 1.9}, "ground_state": {"method": "r²SCAN", "program": "dft", "energy_above_hull_meV_per_atom": 0, "magnetic_order": "antiferromagnetic"}, "notes_on_the_results": {"notes": ["Every transition is moved up by 1.35 eV, which makes the least direct gap 3.11 eV, as in HSE06. That is also its band gap, to within 0.02 eV.", "The transition across r²SCAN's least direct gap is forbidden or nearly so: its Kane energy 2|p|²/m is under 0.01 eV. No transition at that point up to 3.0 eV higher has a mean Kane energy of 1 eV.", "The polarisations' onsets lie close together: their spread, from where one reaches 1 per μm to where all do, is 0.05 eV.", "Up to 10 eV, the mean ε₂, smoothed by 0.1 eV, has 5 peaks, of which the lowest in energy and the most prominent are 1.4 at 3.3 eV, 6.3 at 4.4 eV, 5.6 at 6.8 eV and 5.4 at 7.8 eV.", "Sunlight (AM1.5G) offers 1.4 mA/cm² above the band gap of 3.10 eV, of which a film 500 nm thick on a mirror, with no reflection at its front, absorbs 0.7. With only the radiative loss of a perfect absorber with that gap, a film's efficiency would be 1.9%.", "The remaining notes are on the crystal's structure and ground state.", "Without a U, the gap in r²SCAN of a compound with moments on an open d shell can be several times too narrow.", "The ground state leaves out spin–orbit coupling, which is strong on Ru, and can change or remove the moments, and with them the order and any gap."]}, "run_times": {"this_property": ["HSE06 single point with band energies (24 atoms, 24 k-points, bands at 6 k-points, spin-polarised): 50 s on 16 vCPUs (Intel Xeon).", "r²SCAN single point with independent-particle optics (24 atoms, 120 k-points, 30-point k-mesh for the optics, 203 bands, k·p interpolation between the k-points, spin-polarised): 46 s on 16 vCPUs (AMD EPYC).", "r²SCAN single point with independent-particle optics (24 atoms, 120 k-points, 1 k-point for the optics, 65 empty bands, spin-polarised): 72 s on 16 vCPUs (Intel Xeon).", "Together these used 45 vCPU-minutes."]}}